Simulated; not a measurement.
{"formula": "Ca2PdGa3", "space_group": "Fmmm", "property": "plasma frequency and Fermi velocity", "method": {"name": "r²SCAN", "program": "The DFT code and BoltzTraP2 26.3.1", "known_error": "In our tests on 28 metals, its plasma frequencies missed the measured ones by 13% in the median and were mostly too high, most of all in the magnets Fe and FeSn, at 1.7 and 2.6 times the measured."}, "notes": ["BoltzTraP2 interpolated the bands from 2552 irreducible k-points. The sums over the Fermi surface are at 300 K, without spin–orbit coupling. The plasma frequency is Drude's, unscreened. All electrons are taken to have one mean free path λ, which isn't calculated. Correlations that make electrons heavier are left out."], "structure": {"cell": {"a": 7.269, "b": 8.979, "c": 15.522}, "sites": [["Ca", "8f", 0.25, 0.25, 0.25], ["Ca", "8g", 0.2475, 0, 0], ["Pd", "8i", 0, 0, 0.1666], ["Ga", "8i", 0, 0, 0.3302], ["Ga", "16m", 0, 0.2459, 0.0847]], "relaxed_in": "r²SCAN", "starting_structure": "a calculated one from the Alexandria database"}, "values": {"plasma_frequency_eV": 5.01, "rms_fermi_velocity_1e5_m_per_s": 6.73, "resistivity_times_mean_free_path_1e-16_ohm_m2": 14.4, "lowest_plasma_frequency_eV": 4.37, "highest_plasma_frequency_eV": 6.07, "resistivity_times_mean_free_path_along_best_axis_1e-16_ohm_m2": 10.5, "resistivity_times_mean_free_path_along_worst_axis_1e-16_ohm_m2": 18.0}, "ground_state": {"method": "r²SCAN", "program": "dft", "energy_above_hull_meV_per_atom": 56, "magnetic_order": "none"}, "notes_on_the_results": {"notes": ["The plasma frequency is 6.07 eV along a, 4.40 along b and 4.37 along c, with a root mean square of 5.01. On their own k-mesh, these sums have 0.45 states per eV and atom at the Fermi level.", "The resistivity times λ is 10.5 × 10⁻¹⁶ Ω m² along a, 17.5 along b and 18.0 along c, with a harmonic mean of 14.4.", "The remaining notes are on the crystal's structure and ground state.", "The crystal lies 56 meV per atom above another structure of this formula, one from Alexandria in space group Cm."]}, "run_times": {"this_property": ["r²SCAN single point with band energies, 10 runs (12 atoms, 189 k-points): from 10 s (bands at 60 k-points) to 72 s (bands at 1,045 k-points) on 16 vCPUs (Intel Xeon), summing to 7.4 min.", "BoltzTraP2, band interpolation and Boltzmann transport, 5 runs (12 atoms): from 4 s (7 bands, 60 irreducible k-points) to 55 s (8 bands, 2,552 irreducible k-points) on 4 vCPUs (AMD EPYC), summing to 91 s.", "Together these used 2.1 vCPU-hours."]}}